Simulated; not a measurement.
{"formula": "Ca(IO3)2·H2O", "space_group": "P2_1/c", "property": "effective masses", "method": {"name": "r²SCAN without spin–orbit coupling or phonons, as the bare bands' conductivity masses, averaged over each edge's carriers at 300 K", "program": "The DFT code and BoltzTraP2 26.3.1"}, "notes": ["A carrier's mass is the harmonic mean over directions.", "The distance to the next band is the least at one k-point, among the states within 0.1 eV of the edge.", "Spin–orbit coupling on its heavy atoms can change the masses markedly.", "Coordinates of k are in the reciprocal axes of the conventional cell.", "The remaining notes are on the crystal's structure and ground state.", "The gap in r²SCAN is typically 20 to 30% too narrow, by our tests."], "caution": "Some of these results are doubtful; see the notes after them.", "values": {"electron_mass_mₑ": 4.1, "electron_masses_by_direction_mₑ": {"at 9° from c": 2.6, "along b": 4.0, "at 9° from the normal to the bc plane": 9.7}, "electron_density_of_states_mass_mₑ": 5.0, "effective_density_of_conduction_states_at_300_K_per_cm3": 2.8e+20, "conduction_bottom_at": "near k = (0.24, 0, −0.11)", "distance_to_the_next_conduction_band_eV": 0.0, "hole_mass_mₑ": 2.8, "hole_masses_by_direction_mₑ": {"along a": 1.2, "along b": 4.9, "normal to the ab plane": 23}, "hole_density_of_states_mass_mₑ": 5.8, "effective_density_of_valence_states_at_300_K_per_cm3": 3.5e+20, "valence_top_at": "near k = (0, 0, 0.25)", "distance_to_the_next_valence_band_eV": 0.0}, "structure": {"cell": {"a": 8.448, "b": 10.016, "c": 7.552, "beta": 95.05}, "sites": [["Ca", "4e", 0.2127, 0.007, 0.1657], ["H", "4e", 0.2167, 0.0816, 0.785], ["H", "4e", 0.3731, -0.0013, 0.8305], ["I", "4e", 0.0279, 0.6892, 0.0441], ["I", "4e", 0.4874, 0.685, 0.0527], ["O", "4e", 0.0056, 0.6003, 0.8323], ["O", "4e", 0.0206, 0.6407, 0.4592], ["O", "4e", 0.1705, 0.1707, 0.3917], ["O", "4e", 0.3033, 0.0658, 0.8762], ["O", "4e", 0.3382, 0.5624, 0.9775], ["O", "4e", 0.3516, 0.6871, 0.613], ["O", "4e", 0.4633, 0.1208, 0.2237]], "relaxed_in": "r²SCAN", "starting_structure": "a measured one from the Crystallography Open Database"}, "ground_state": {"method": "r²SCAN", "program": "dft", "energy_above_hull_meV_per_atom": 3, "magnetic_order": "none"}, "notes_on_the_results": {"on_the_method": {"known_error": "We have no test on bands as narrow as its electrons', whose masses depend strongly on the functional, and whose real carriers often hop as small polarons, while in our tests the holes' masses of nine semiconductors were 13% off HSE06's."}}, "run_times": {"this_property": ["r²SCAN single point with band energies, 7 runs (48 atoms, 16 k-points): from 10 s (bands at 2 k-points) to 1.7 min (bands at 320 k-points) on 16 vCPUs (AMD EPYC), summing to 6.8 min.", "BoltzTraP2, band interpolation and Boltzmann transport (48 atoms, 12 bands, 546 irreducible k-points): 18 s on 4 vCPUs (AMD EPYC).", "Together these used 1.8 vCPU-hours."]}}